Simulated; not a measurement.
{"step": "Rh(CH3)(CO)2* + H* → Rh(CO)2* + CH4*", "face": "Rh(111)", "about": "Part of a network of reactions for the thermal atomic layer deposition of Rh on itself. The slab was cut from the crystal at rev-vdW-DF2's lattice (a = 3.811 Å), and is 6.6 Å thick, with its lowest 50% of atoms held. In rev-vdW-DF2's tests of this slab with Cl, CO and an adatom, a finer k-mesh than the energies' moved an energy of adsorption by up to 0.01 eV (0.6%), a wider cell (where the site was the same) by 0.04 eV (2.1%), and more held layers by 0.06 eV (3.0%), where the percentages are of those energies' mean size. The clean slab has no moment in rev-vdW-DF2, but r²SCAN+rVV10 has a magnetic state that is 3 meV an atom lower, which isn't used.", "method": "Plane-wave PAW DFT in our DFT code. rev-vdW-DF2 made the structures and vibrations, from starts that learned potentials proposed, and r²SCAN+rVV10, optB88-vdW and RPBE are single points on those structures. optB88-vdW is close kin to rev-vdW-DF2, so their agreement shows little, and RPBE has no dispersion, so it binds large fragments too weakly. A star marks what is adsorbed. Each fragment is alone in its cell on a clean face, where a film that grows is crowded and rough. Energies are electronic, with no zero-point energy unless they say so. The slab is Rh64, with its lowest 32 atoms held, in a cell of 1.01 nm² by 25 Å, with a dipole correction. Its k-mesh is 2×2 shifted for structures and 3×3 shifted for energies, which are extrapolated from a Gaussian smearing of 0.2 eV. Each energy had a search for lower electronic states. rev-vdW-DF2's also tested for a magnet, and the other methods have spin only where it found one. Wavenumbers are with the slab held still, so by the reduced mass the stretch of a bond to one of its atoms is too low, by up to about half where that atom is much the lighter. Reactants and products are each at their lowest found, and apart, from runs that aren't among those timed here. Atoms count as bonded within 1.22 times the sum of their covalent radii plus 0.1 Å, and hollows of different stacking aren't told apart.", "search": "The learned potential PET-MAD began 18 scans and 40 guesses with the bonds half made, and refined the lowest, which it also tried at 24 other places. Another learned potential climbed from 32 copies of the lowest tops. DFT tried 2 of the lowest paths, and a lower one may exist. Moves between sites and conformers are taken to be faster than the step. One calculator jumped between all these structures, which is the likely cause of any warning on its trajectory's energy.", "known_errors": ["Against 15 barriers of small molecules on Ru, Rh, Ir and NiAl, derived from measurements (three are those of functionals that match molecular beams, one of them RPBE), the mean absolute error was 0.41 eV (46% of the mean size) in rev-vdW-DF2, 0.50 (55%) in r²SCAN+rVV10, 0.35 (39%) in optB88-vdW and 0.16 (18%) in RPBE. On average rev-vdW-DF2 put the 7 from the gas 0.56 eV (77%) too low, the 5 splittings on the surface 0.29 eV (31%) too low and the 3 recombinations 0.28 eV (22%) too high. In rev-vdW-DF2, 29 differences between them of over 0.2 eV (0.87 on average) were 58% off, and 86% had the right sign. So rev-vdW-DF2 missed our pass mark (0.2 eV and 25%, with differences under 50% off and 85% right in sign). RPBE met it. Trends between faces are barely tested. No measured case had a halogen, a precursor or a large ligand, or was on Mo or a silicide.", "In all 26 whole reactions that were checked against tabulated enthalpies (of metal halides, carbonyls and RuO₄), all four methods put the way from the gaseous precursor to the film too far uphill, by a mean 1.6 to 1.9 eV a molecule (47% to 57% of the mean size). Their spread doesn't show this error, and how it's shared among the steps is unknown.", "A random 162 steps were searched again on PET-MAD alone, about three times as hard and from another seed. In rev-vdW-DF2 its top was over 0.1 eV lower (about 14% of a typical barrier) in 24, and that much higher in 11. Only 10 of the lower ones were converged saddles that lead to the products, and those were at most 0.5 eV lower.", "As a test of the program alone, VASP made r²SCAN+rVV10 single points on the same structures for 1099 steps of smaller fragments without spin. Its barriers differed from our DFT code's by a mean 0.004 eV (0.6% of their mean size), and by at most 0.03."], "outcome": "The top is a saddle that was converged on DFT's forces, with a negative curvature along its mode. DFT relaxations from its two sides gave the structures before and after it. Those could stop at 0.05 eV/Å, so either may be a shelf and no true minimum.", "reaction_energy_eV": {"rev-vdW-DF2": -0.08, "r²SCAN+rVV10": 0.03, "optB88-vdW": -0.15, "RPBE": -0.35, "range": "0.38 eV, 249% of their mean size (0.18 eV without RPBE)", "signs": "too near zero to tell"}, "in_rev-vdW-DF2": {"apart": {"Rh(CH3)(CO)2*": "Rh to 3 Rh; C to 3 Rh; C to 1 Rh", "H*": "H to 3 Rh", "Rh(CO)2*": "Rh to 3 Rh; C to 1 Rh; C to 3 Rh", "CH4*": "no bond to the slab"}, "along_the_path": {"before": {"eV_against_the_top_on_the_structures_mesh": -0.59, "parting_Rh1–C2_Å": 2.09, "forming_C2–H10_Å": 2.59, "bonded": "Rh to 3 Rh; C to 1 Rh; H to 1 Rh"}, "top": {"eV_against_the_top_on_the_structures_mesh": 0.0, "parting_Rh1–C2_Å": 2.23, "forming_C2–H10_Å": 1.52, "bonded": "Rh to 3 Rh; C to 1 Rh; H to 1 Rh"}, "after": {"eV_against_the_top_on_the_structures_mesh": -0.67, "parting_Rh1–C2_Å": 2.91, "forming_C2–H10_Å": 1.12, "bonded": "Rh to 3 Rh; C to 1 Rh"}}, "at_the_top": {"bonds_to_the_slab_Å": {"Rh1–Rh(s)": [2.59, 2.66, 2.74], "C6–Rh(s)": [1.94], "H10–Rh(s)": [1.9]}, "own_bonds_Å": {"Rh1–C2": 2.23, "Rh1–C6": 2.06, "C6–O7": 1.18, "Rh1–C8": 1.89, "C8–O9": 1.15, "Rh1–H10": 1.77}, "bader_charge_e": -0.06, "bader_charges_e": {"Rh1": 0.36, "C2": -0.19, "C6": 0.84, "O7": -1.09, "C8": 0.97, "O9": -1.1}, "work_function_eV": {"clean": 5.43, "with_it": 5.28}, "d_band_centre_of_the_bonded_atoms_when_clean_eV": -1.77, "largest_move_of_a_slab_atom_Å": 0.18, "wavenumbers_cm-1": "939i 33 41 51 62 75 86 152 160 198 219 362 375 384 409 414 422 449 473 802 855 1157 1315 1400 1527 1815 1997 2946 3024 3069", "structure_Å": "Rh1 0.00 0.00 2.19; C2 1.94 -0.22 3.28; H3 1.46 -0.61 4.20; H4 2.27 0.81 3.40; H5 2.80 -0.86 3.05; C6 -1.67 -1.21 2.10; O7 -2.23 -1.73 3.00; C8 -0.74 1.27 3.38; O9 -1.17 2.11 4.05; H10 1.60 -0.70 1.88; Rh(s) -1.56 -1.01 0.17; Rh(s) 1.21 -1.02 0.06; Rh(s) -0.19 1.37 0.00"}}, "doubts": ["Some of these results are doubtful; see the notes after them."], "notes_on_the_results": {"doubts": ["Rh(CH3)(CO)2* has a ligand that touches its Rh only by another atom than the usual C, which is 2.64 Å away.", "Rh(CO)2* has a ligand that touches its Rh only by another atom than the usual C, which is 2.59 Å away."]}, "run_times": ["a search for a fragment's poses with the learned potential PET-MAD (73 atoms): 1,086 s on 16 vCPUs (Intel Xeon).", "a search for a step's saddles with the learned potential PET-MAD (74 atoms): 2,213 s on 16 vCPUs (Intel Xeon).", "rev-vdW-DF2 search for a saddle and its ends in our DFT code, with the learned potential PET-MAD choosing the steps (74 atoms): 8,595 s on 16 vCPUs (Intel Xeon).", "rev-vdW-DF2 relaxation of a slab in our DFT code (64 atoms): 27 s on 16 vCPUs (AMD EPYC).", "rev-vdW-DF2 single point on a slab in our DFT code, with a search for lower electronic states, 3 runs (64 to 74 atoms): 18 to 943 s each on 16 vCPUs (AMD EPYC, Intel Xeon).", "r²SCAN+rVV10 single point on a slab in our DFT code, with a search for lower electronic states, 2 runs (64 to 74 atoms): 101 to 624 s each on 16 vCPUs (AMD EPYC, Intel Xeon).", "optB88-vdW single point on a slab in our DFT code, with a search for lower electronic states, 2 runs (64 to 74 atoms): 40 to 69 s each on 16 vCPUs (AMD EPYC, Intel Xeon).", "RPBE single point on a slab in our DFT code, with a search for lower electronic states, 2 runs (64 to 74 atoms): 29 to 153 s each on 16 vCPUs (AMD EPYC, Intel Xeon).", "searches for saddles and their ends with a learned potential, and not DFT (74 atoms): 7 s on one shared H100.", "rev-vdW-DF2 force constants of an adsorbate by finite differences in our DFT code, 2 runs (74 atoms): 567 to 634 s each on 16 vCPUs (AMD EPYC)."]}